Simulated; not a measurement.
{"formula": "SrMg2Al2N4", "space_group": "Cm", "property": "electronic permittivity and Born charges", "method": {"name": "HSE06 perturbation theory, with the ions held, on the structure from r²SCAN", "program": "dft", "known_error": "In our tests of HSE06 on 19 crystals without moments, the electronic permittivity was typically 2% from the measured one, and at worst 35% too low."}, "notes": ["The indices and the reflectance, at normal incidence, hold well below the gap and above the vibrations, and the polarisability is by Clausius and Mossotti's relation. A single permittivity is a mean over directions, and the single index and the reflectance follow from the mean electronic permittivity. The principal indices are listed lowest first, and the birefringence is their spread.", "Tensors have x along a and y in the plane of a and b, and a Born tensor is that of the atom at its site's listed position, with a row for each direction of the field. An element's sites are numbered in the structure's order.", "The structure's stability wasn't tested in HSE06.", "The remaining notes are on the crystal's structure and ground state.", "The gap in r²SCAN is typically 20 to 30% too narrow, by our tests."], "caution": "The crystal's structure or ground state is in some doubt; see the notes after the results.", "values": {"electronic_permittivity": 4.67, "refractive_index": 2.16, "principal_refractive_indices": [2.128, 2.17, 2.185], "birefringence": 0.057, "reflectance_below_the_gap": 0.135, "electronic_polarisability_Å3_per_formula_unit": 14.6, "electronic_permittivity_tensor": [[4.76, 0, 0.03], [0, 4.53, 0], [0.03, 0, 4.73]], "born_charges_e": [{"site": "Sr", "mean": 2.61, "tensor": [[2.63, 0, -0.01], [0, 2.55, 0], [-0.01, 0, 2.66]]}, {"site": "Mg1", "mean": 1.77, "tensor": [[1.83, 0, 0.02], [0, 1.63, 0], [-0.06, 0, 1.87]]}, {"site": "Mg2", "mean": 1.72, "tensor": [[1.61, 0, 0.09], [0, 1.66, 0], [0.11, 0, 1.89]]}, {"site": "Al1", "mean": 2.46, "tensor": [[2.41, 0, 0], [0, 2.56, 0], [-0.08, 0, 2.41]]}, {"site": "Al2", "mean": 2.48, "tensor": [[2.64, 0, 0], [0, 2.66, 0], [0.01, 0, 2.13]]}, {"site": "N1", "mean": -2.71, "tensor": [[-2.59, 0, 0.09], [0, -2.58, 0], [0.22, 0, -2.97]]}, {"site": "N2", "mean": -2.75, "tensor": [[-2.52, 0, -0.1], [0, -3.09, 0], [-0.09, 0, -2.65]]}, {"site": "N3", "mean": -2.78, "tensor": [[-3.21, 0, -0.51], [0, -2.44, 0], [-0.45, 0, -2.68]]}, {"site": "N4", "mean": -2.8, "tensor": [[-2.81, 0, 0.42], [0, -2.93, 0], [0.35, 0, -2.65]]}]}, "structure": {"cell": {"a": 11.489, "b": 3.316, "c": 8.168, "beta": 134.59}, "sites": [["Sr", "2a", 0, 0, 0], ["Mg", "2a", 0.1788, 0, 0.5511], ["Mg", "2a", 0.6438, 0, 0.8252], ["Al", "2a", 0.3765, 0, 0.1855], ["Al", "2a", 0.8151, 0, 0.4577], ["N", "2a", 0.2653, 0, 0.871], ["N", "2a", 0.4005, 0, 0.6285], ["N", "2a", 0.5988, 0, 0.347], ["N", "2a", 0.7996, 0, 0.2108]], "relaxed_in": "r²SCAN", "starting_structure": "a calculated one, made by putting other elements into a structure from the Materials Project or the Crystallography Open Database and relaxing it with the learned potential PET-OMat"}, "ground_state": {"method": "r²SCAN", "program": "dft", "energy_above_hull_meV_per_atom": 14, "magnetic_order": "none"}, "notes_on_the_results": {"notes": ["The remaining notes are on the crystal's structure and ground state.", "The crystal lies 14 meV per atom above another structure of this formula, one from our own calculations in space group P4/m."]}, "run_times": {"this_property": ["HSE06 single point (9 atoms, 24 k-points): 4 s on 16 vCPUs (AMD EPYC).", "HSE06 DFPT permittivity and Born charges with their ground state (9 atoms, 24 k-points, further k-points of its own for the field's response): 39 s on 16 vCPUs (AMD EPYC).", "Together these used 11 vCPU-minutes."]}}